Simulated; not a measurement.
{"formula": "CaPdAs2", "space_group": "Cmcm", "property": "Bader charges", "method": {"name": "r²SCAN, with Bader's analysis of the density", "program": "our DFT code", "known_error": "In our tests on over 100 crystals, our DFT code's and VASP's mean charges of an element differed by 0.01 e in the median, and by about 0.3 e at most, in perchlorates, where our DFT code's match a calculation with all the electrons."}, "notes": ["A Bader charge is not an oxidation state: in a salt it's usually smaller, and in an alloy it also counts how the atoms share the space.", "Our own script averages the atoms' charges, and gives any maximum of the density on a bond between two like atoms of a non-metal or metalloid to those atoms.", "Electrons between the atoms, as in an electride, count as an atom's unless the density has a maximum there."], "structure": {"cell": {"a": 3.974, "b": 11.615, "c": 7.318}, "sites": [["Ca", "4c", 0, 0.1508, 0.25], ["Pd", "4c", 0, 0.8853, 0.25], ["As", "8f", 0, 0.3976, 0.0409]], "relaxed_in": "r²SCAN", "starting_structure": "a calculated one from the Alexandria database"}, "values": {"mean_charges_e": {"Ca": 1.44, "Pd": -0.36, "As": -0.54}, "mean_basin_volumes_Å3": {"Ca": 13.9, "Pd": 21.7, "As": 24.4}}, "ground_state": {"method": "r²SCAN", "program": "our DFT code", "energy_above_hull_meV_per_atom": 62, "magnetic_order": "none"}, "run_times": {"this_property": ["Our DFT code, r²SCAN single point with Bader charges (8 atoms, 540 k-points): 43 s on 4 vCPUs (Intel Xeon)."]}}